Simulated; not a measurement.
{"material": "amorphous SiO₂/largely crystalline HfO₂ with an oxide layer of 75% Ti and 25% Tb", "family": "dipole layers between amorphous silica and largely crystalline hafnia", "design": {"dopant": "Tb", "codopant": "Ti", "share": 75}, "added_cations_1e14_per_cm2": {"Tb": 1.81, "Ti": 5.44}, "method": "Learned potentials made this structure. NEP89 quenched the two films, and PET-MAD relaxed them, and then, with every mass set to 25 u, melted the middle of the stack at 5000 K, held it at 3200 K for 4.5 ps, cooled it to 1400 K in 9 ps and then to 100 K, and relaxed it. r²SCAN in our DFT code at 500 eV (PAW, Γ point, dipole correction) then relaxed it for up to 12 steps, towards 0.12 eV/Å. Atoms tagged 0 stayed where the potentials put them, and those tagged 2 moved as one body. The undoped stacks' and crystalline oxides' values were calculated beforehand in our DFT code, with the same PAW files. A threshold shift is the vacuum step of a blank, which is the same stack with a layer of HfO₂, less this stack's. The learned potential is poor for open 4f shells, so it melted Y in place of Tb, and only the DFT relaxation tells the two apart. There Tb is trivalent, with its 4f electrons held in the core, so their levels are left out of the gap.", "check_against_measurements": "This method missed its check: for six elements, differences between mean shifts were 0.32 V off, where 0.25 was allowed and predicting no change gives 0.44. That supports a large change's direction, and not its size. The other quantities are unchecked. No measured shift was compared for Tb. Measured with Ti alone, in other stacks: about +0.25 V for 1 nm of its oxide (Maeng et al., Applied Physics Letters 96, 082905, 2010).", "limits": "There is no silicon channel, gate metal or fixed charge, and the layer was put at the interface by hand. The potentials have no explicit long-range electrostatics. PET-MAD's energies favour large dipoles more than r²SCAN's do, so it probably exaggerates differences between layers. The slab's free faces can set its gap. The melt's height is fixed by an assumed volume for each oxide, which the added thickness mostly repeats.", "note": "This is one small glass. Its step scatters from glass to glass by 0.6 to 1.2 V, depending on the layer, so only the mean of many is a prediction. A state's shares are as our DFT code divides it among the atoms, and another division would give other shares.", "caution": "Some of these results are doubtful; see the notes after them.", "zero_of_the_shifts": "The blank only adds HfO₂ to HfO₂, which should shift nothing, yet its vacuum step lies 0.26 ± 0.05 V from that of the stack with no layer, for an unknown cause. So the zero of these shifts is unsure by about that much, and those from the blank were mostly more negative than the measured ones. This layer's mean shift is negative from the blank and positive from the stack with no layer, so the calculation doesn't show which way it moves a threshold.", "threshold_shift_of_all_cells_V": {"mean": -0.127, "standard_error": 0.06, "cells": 128, "mean_from_the_stack_with_no_layer": 0.138}, "r2SCAN": {"vacuum_step_hafnia_less_silica_eV": -1.676, "slab_gap_eV": 3.137, "highest_filled_state_shares": {"Si": 0.0, "O": 0.95, "Hf": 0.05, "Tb": 0.0, "Ti": 0.0}, "lowest_empty_state_shares": {"Si": 0.0, "O": 0.19, "Hf": 0.03, "Tb": 0.0, "Ti": 0.78}, "threshold_shift_V": 0.071, "largest_force_left_eV_per_angstrom": 0.061, "dopants": {"Tb": {"effective_coordination_number": 5.25, "oxygen_bond_angstrom": 2.285, "share_of_its_oxygens_on_Si": 0.4, "share_of_its_oxygens_on_Hf": 0.6}, "Ti": {"effective_coordination_number": 4.42, "oxygen_bond_angstrom": 1.868, "share_of_its_oxygens_on_Si": 0.44, "share_of_its_oxygens_on_Hf": 0.6}}, "Si_O_Si_bridges": 41, "oxygens_on_one_Si": 14, "O_O_bonds": 0}, "structure_from_the_learned_potentials": {"cell_angstrom": [10.5, 10.5, 29.0], "elements": "Si Si O O Si O O Si O Si Si Si O O O O Si Si O O O O Si O O O O O Si O Si O O O O O Si O Si O Si O O O O O O O O O Si O Si Si Si Si O Si O O O O O Si Si O O O O O O Si O Hf O Hf O O O O O O O O O Hf O Hf Hf O O O O O O Hf Hf O Hf Hf O O O O O O Hf Hf O Hf Hf Hf O O Hf O Hf O O Hf O Hf O O Hf Hf O Hf O O O O O O Hf O O O O Hf O Hf O O O Tb O O O Ti O O O O O Ti O Ti Tb Ti O Ti Ti O O O O", "tags": "01100001000110100010110101011010010101101011100000010111000111101101010122212111112121121221121211112112222111212221222222221211222111221122111111111111111111111111111", "positions_angstrom": [[4.136, 7.156, 6.342], [7.28, 9.988, 12.473], [7.705, 2.084, 10.693], [8.192, 3.64, 8.661], [0.783, 10.255, 5.994], [3.46, 0.611, 9.027], [5.888, 6.121, 8.561], [4.051, 6.323, 11.634], [10.328, 5.417, 7.939], [1.398, 2.364, 6.488], [1.23, 7.497, 5.914], [0.623, 9.98, 15.028], [7.612, 0.581, 13.7], [1.045, 3.868, 6.064], [2.657, 2.82, 10.142], [9.166, 0.664, 8.86], [3.33, 0.616, 7.419], [4.938, 7.411, 8.958], [8.715, 4.404, 16.86], [4.761, 0.127, 6.88], [1.299, 8.533, 15.599], [4.723, 4.032, 16.215], [5.347, 4.935, 7.539], [6.132, 0.3, 11.628], [4.253, 4.158, 8.448], [3.232, 0.085, 15.987], [7.31, 9.97, 7.096], [1.219, 6.352, 9.941], [9.293, 8.161, 11.012], [4.71, 5.647, 6.223], [8.608, 3.316, 10.191], [0.608, 2.029, 7.869], [0.932, 1.259, 5.359], [1.103, 0.67, 10.117], [3.703, 7.352, 7.901], [4.12, 4.829, 11.029], [5.804, 9.42, 7.164], [5.196, 2.511, 10.237], [8.991, 5.586, 12.334], [8.168, 1.87, 6.714], [0.004, 1.499, 9.27], [9.794, 10.191, 6.591], [8.463, 9.509, 11.439], [6.123, 2.781, 12.665], [2.562, 6.722, 12.134], [0.265, 6.257, 5.47], [1.03, 7.616, 7.543], [5.348, 8.243, 6.096], [2.071, 10.156, 7.013], [5.714, 8.797, 8.668], [7.937, 3.423, 7.087], [10.124, 2.778, 10.18], [8.584, 0.428, 7.338], [2.638, 1.188, 10.318], [4.047, 3.628, 9.961], [1.085, 6.705, 11.534], [6.418, 3.913, 6.91], [10.377, 4.962, 6.377], [2.784, 7.264, 5.486], [4.464, 7.38, 10.475], [0.305, 8.144, 11.646], [8.452, 4.484, 11.281], [8.439, 6.989, 11.737], [0.256, 6.779, 8.708], [6.237, 1.911, 11.295], [0.127, 5.617, 12.279], [2.973, 2.084, 6.79], [9.558, 7.712, 9.424], [0.846, 8.879, 5.143], [6.758, 8.756, 13.437], [8.918, 4.305, 6.132], [1.611, 3.581, 14.917], [3.59, 0.281, 23.793], [10.21, 7.279, 22.329], [6.076, 2.029, 22.029], [6.598, 4.043, 17.306], [6.074, 5.528, 22.036], [4.808, 7.364, 20.062], [4.574, 3.637, 20.205], [7.661, 0.347, 19.699], [2.542, 2.287, 14.482], [4.017, 9.318, 13.734], [0.825, 9.027, 22.037], [9.936, 7.351, 20.175], [0.822, 5.53, 22.042], [0.625, 5.609, 19.645], [5.8, 5.371, 18.638], [2.297, 2.03, 23.421], [8.822, 9.058, 19.735], [8.838, 3.778, 23.798], [8.799, 2.034, 21.833], [2.423, 1.738, 18.067], [4.845, 1.362, 14.707], [3.552, 2.036, 21.837], [2.314, 4.961, 14.416], [10.21, 3.779, 22.326], [0.918, 0.349, 18.398], [10.025, 3.874, 20.188], [3.66, 1.844, 19.696], [6.206, 0.138, 18.378], [6.075, 9.028, 22.034], [2.309, 0.127, 19.928], [10.113, 0.238, 20.151], [3.55, 9.027, 21.84], [3.588, 3.778, 23.795], [8.796, 5.528, 21.841], [2.296, 5.528, 23.426], [3.183, 8.756, 19.759], [1.94, 8.883, 17.982], [5.75, 7.258, 17.894], [2.296, 9.027, 23.424], [3.36, 8.704, 16.404], [8.838, 0.281, 23.788], [8.837, 7.279, 23.799], [7.545, 9.027, 23.422], [2.22, 6.989, 19.991], [10.213, 0.279, 22.32], [6.397, 3.778, 23.847], [3.547, 5.528, 21.839], [7.547, 2.03, 23.418], [3.587, 7.278, 23.794], [4.963, 0.279, 22.323], [6.4, 0.281, 23.847], [1.147, 3.777, 23.853], [8.887, 2.157, 19.73], [7.545, 5.527, 23.424], [3.724, 6.476, 17.567], [3.835, 5.484, 19.664], [1.15, 0.28, 23.847], [1.147, 7.281, 23.857], [6.397, 7.279, 23.85], [7.175, 2.927, 15.549], [7.182, 8.535, 18.551], [2.186, 4.449, 19.34], [4.959, 3.778, 22.322], [8.799, 9.025, 21.839], [4.982, 1.784, 17.913], [9.619, 9.726, 14.624], [0.825, 2.031, 22.034], [4.96, 7.277, 22.323], [5.601, 8.372, 15.965], [3.567, 2.081, 16.398], [4.552, 9.104, 18.135], [7.421, 2.832, 18.628], [0.566, 0.554, 16.262], [9.287, 2.164, 16.19], [5.063, 6.546, 12.864], [9.905, 9.236, 18.016], [0.056, 3.301, 14.867], [8.476, 5.732, 15.684], [9.183, 7.388, 16.094], [1.517, 10.433, 13.762], [2.229, 3.769, 16.48], [3.683, 7.031, 15.126], [4.907, 0.336, 20.148], [6.438, 1.952, 14.233], [10.079, 1.892, 18.179], [0.266, 7.882, 17.085], [7.779, 9.223, 15.491], [3.4, 5.316, 15.938], [3.205, 0.839, 11.809], [5.059, 7.936, 14.06], [3.183, 0.553, 13.63], [6.797, 6.038, 16.378], [0.552, 6.285, 17.739], [7.387, 0.388, 16.773], [8.49, 5.425, 13.869]]}, "structure_after_r2SCAN": {"cell_angstrom": [10.5, 10.5, 29.0], "elements": "Si Si O O Si O O Si O Si Si Si O O O O Si Si O O O O Si O O O O O Si O Si O O O O O Si O Si O Si O O O O O O O O O Si O Si Si Si Si O Si O O O O O Si Si O O O O O O Si O Hf O Hf O O O O O O O O O Hf O Hf Hf O O O O O O Hf Hf O Hf Hf O O O O O O Hf Hf O Hf Hf Hf O O Hf O Hf O O Hf O Hf O O Hf Hf O Hf O O O O O O Hf O O O O Hf O Hf O O O Tb O O O Ti O O O O O Ti O Ti Tb Ti O Ti Ti O O O O", "tags": "01100001000110100010110101011010010101101011100000010111000111101101010122212111112121121221121211112112222111212221222222221211222111221122111111111111111111111111111", "positions_angstrom": [[4.136, 7.156, 6.342], [7.424, 9.971, 12.499], [7.728, 2.037, 10.668], [8.192, 3.64, 8.661], [0.783, 10.255, 5.994], [3.46, 0.611, 9.027], [5.888, 6.121, 8.561], [4.088, 6.222, 11.577], [10.328, 5.417, 7.939], [1.398, 2.364, 6.488], [1.23, 7.497, 5.914], [0.555, 9.571, 14.723], [7.826, 0.63, 13.624], [1.045, 3.868, 6.064], [2.668, 2.775, 10.166], [9.166, 0.664, 8.86], [3.33, 0.616, 7.419], [4.938, 7.411, 8.958], [8.674, 3.992, 16.808], [4.761, 0.127, 6.88], [1.318, 8.182, 15.335], [4.706, 3.77, 16.037], [5.347, 4.935, 7.539], [6.208, 0.262, 11.695], [4.253, 4.158, 8.448], [3.148, -0.149, 15.764], [7.31, 9.97, 7.096], [1.254, 6.321, 9.904], [9.354, 8.11, 11.042], [4.71, 5.647, 6.223], [8.615, 3.279, 10.167], [0.608, 2.029, 7.869], [0.932, 1.259, 5.359], [1.093, 0.635, 10.107], [3.703, 7.352, 7.901], [4.184, 4.731, 11.004], [5.804, 9.42, 7.164], [5.217, 2.41, 10.151], [9.014, 5.506, 12.278], [8.168, 1.87, 6.714], [0.008, 1.486, 9.264], [9.794, 10.191, 6.591], [8.547, 9.477, 11.422], [6.078, 2.748, 12.582], [2.606, 6.579, 12.116], [0.265, 6.257, 5.47], [1.03, 7.616, 7.543], [5.348, 8.243, 6.096], [2.071, 10.156, 7.013], [5.714, 8.797, 8.668], [7.937, 3.423, 7.087], [10.137, 2.761, 10.179], [8.584, 0.428, 7.338], [2.626, 1.144, 10.307], [4.072, 3.549, 9.929], [1.129, 6.606, 11.508], [6.418, 3.913, 6.91], [10.377, 4.962, 6.377], [2.784, 7.264, 5.486], [4.434, 7.345, 10.461], [0.368, 8.05, 11.66], [8.416, 4.478, 11.198], [8.487, 6.957, 11.784], [0.256, 6.779, 8.708], [6.254, 1.849, 11.236], [0.145, 5.51, 12.208], [2.973, 2.084, 6.79], [9.576, 7.686, 9.447], [0.846, 8.879, 5.143], [6.83, 8.756, 13.438], [8.918, 4.305, 6.132], [1.568, 3.366, 14.723], [3.662, -0.073, 23.501], [10.282, 6.925, 22.037], [6.148, 1.675, 21.737], [6.572, 3.678, 17.186], [6.146, 5.174, 21.744], [4.858, 7.056, 19.784], [4.631, 3.291, 19.926], [7.714, -0.033, 19.482], [2.456, 2.035, 14.289], [4.014, 9.073, 13.67], [0.897, 8.673, 21.745], [9.992, 6.994, 19.853], [0.895, 5.176, 21.75], [0.675, 5.23, 19.358], [5.821, 5.062, 18.453], [2.369, 1.676, 23.129], [8.879, 8.715, 19.436], [8.911, 3.424, 23.506], [8.872, 1.68, 21.542], [2.377, 1.465, 17.813], [4.801, 1.131, 14.522], [3.624, 1.682, 21.545], [2.299, 4.728, 14.212], [10.282, 3.425, 22.034], [0.93, 0.026, 18.076], [10.079, 3.496, 19.897], [3.656, 1.537, 19.422], [6.241, -0.108, 18.169], [6.147, 8.674, 21.742], [2.345, -0.216, 19.621], [10.177, -0.13, 19.848], [3.623, 8.673, 21.548], [3.66, 3.424, 23.504], [8.869, 5.174, 21.549], [2.368, 5.174, 23.134], [3.202, 8.423, 19.486], [1.961, 8.542, 17.71], [5.754, 6.946, 17.693], [2.368, 8.673, 23.132], [3.396, 8.466, 16.122], [8.911, -0.072, 23.496], [8.909, 6.925, 23.507], [7.617, 8.673, 23.13], [2.258, 6.636, 19.726], [10.285, -0.075, 22.029], [6.47, 3.424, 23.555], [3.62, 5.174, 21.547], [7.619, 1.676, 23.126], [3.659, 6.924, 23.502], [5.035, -0.074, 22.031], [6.472, -0.073, 23.555], [1.22, 3.423, 23.561], [8.916, 1.797, 19.448], [7.617, 5.174, 23.132], [3.752, 6.177, 17.352], [3.865, 5.143, 19.405], [1.222, -0.074, 23.555], [1.219, 6.927, 23.565], [6.469, 6.925, 23.558], [7.114, 2.731, 15.381], [7.24, 8.241, 18.202], [2.24, 4.058, 19.127], [5.031, 3.424, 22.03], [8.871, 8.671, 21.547], [4.964, 1.509, 17.657], [9.573, 9.199, 14.311], [0.897, 1.677, 21.742], [5.032, 6.923, 22.031], [5.657, 8.084, 15.791], [3.535, 1.864, 16.173], [4.563, 8.827, 17.882], [7.32, 2.398, 18.503], [0.461, 0.163, 15.942], [9.222, 1.789, 15.847], [5.203, 6.409, 12.726], [9.904, 8.894, 17.687], [0.003, 3.135, 14.7], [8.508, 5.331, 15.602], [9.277, 6.948, 15.992], [1.484, 10.117, 13.524], [2.216, 3.529, 16.266], [3.772, 6.759, 14.916], [4.947, 0.043, 19.879], [6.394, 1.782, 14.06], [10.036, 1.512, 17.86], [0.38, 7.502, 16.87], [7.897, 8.779, 15.576], [3.42, 5.081, 15.707], [3.244, 0.7, 11.74], [5.187, 7.78, 13.908], [3.141, 0.304, 13.524], [6.84, 5.734, 16.228], [0.714, 5.876, 17.451], [7.435, 0.127, 16.572], [8.497, 5.196, 13.777]]}, "notes_on_the_results": {"known_limit": "Where our DFT code holds a lanthanide's 4f shell in the core, it uses pslibrary's PAW files with an added f projector. That projector was set by agreement with VASP, so a repeat in VASP isn't wholly independent. "}, "run_times": ["melt and quench of 2 cells with the learned potential PET-MAD, 64 runs (167 atoms): 2,082 to 5,155 s each on 4 vCPUs (AMD EPYC, Intel Xeon).", "r²SCAN relaxation in our DFT code, 128 runs (167 atoms): 120 to 1,335 s each on 16 vCPUs (AMD EPYC, Intel Xeon).", "HSE06 single point in our DFT code, 4 runs (167 atoms): 457 to 1,070 s each on 16 vCPUs (AMD EPYC, Intel Xeon)."]}